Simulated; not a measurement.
{"step": "CH3NC(CH2)N* → CH3NC(CH)N* + H*", "face": "θ-CuAl₂(101)", "about": "Part of a network of reactions for the thermal atomic layer deposition of CuAl2 on itself. The slab was cut from the crystal at rev-vdW-DF2's lattice (a = 6.044, c = 4.870 Å), and is 6.3 Å thick, with its lowest 42% of atoms held and Al and Cu outermost. In rev-vdW-DF2 its surface energy is 20% above that of the lowest face that was tried, (001), at chemical potentials midway between those of the film's equilibria with its two neighbouring solids. In rev-vdW-DF2's tests of this slab with Cl, CO and an adatom, a finer k-mesh than the energies' moved an energy of adsorption by up to 0.03 eV (2.5%), a wider cell (where the site was the same) by 0.01 eV (1.1%), and more held layers by 0.11 eV (10.4%), where the percentages are of those energies' mean size. By rev-vdW-DF2's static energies this ending would take up more Al even at the film's Al-poor limit, so a lone fragment here binds to a face that would probably be partly covered. The film is taken to be this form of the crystal, though it may grow in another, or be amorphous.", "method": "Plane-wave PAW DFT in our DFT code. rev-vdW-DF2 made the structures and vibrations, from starts that learned potentials proposed, and r²SCAN+rVV10, optB88-vdW and RPBE are single points on those structures. optB88-vdW is close kin to rev-vdW-DF2, so their agreement shows little, and RPBE has no dispersion, so it binds large fragments too weakly. A star marks what is adsorbed. Each fragment is alone in its cell on a clean face, where a film that grows is crowded and rough. Energies are electronic, with no zero-point energy unless they say so. The slab is Al48Cu24, with its lowest 30 atoms held, in a cell of 1.41 nm² by 22.5 Å, with a dipole correction. Its k-mesh is 2×2 shifted for structures and 3×3 shifted for energies, which are extrapolated from a Gaussian smearing of 0.2 eV. Each energy had a search for lower electronic states. rev-vdW-DF2's also tested for a magnet, and the other methods have spin only where it found one. Wavenumbers are with the slab held still, so by the reduced mass the stretch of a bond to one of its atoms is too low, by up to about half where that atom is much the lighter. Reactants and products are each at their lowest found, and apart, from runs that aren't among those timed here. Atoms count as bonded within 1.22 times the sum of their covalent radii plus 0.1 Å, and hollows of different stacking aren't told apart.", "search": "The learned potential PET-MAD began 18 scans and 40 guesses with the bonds half made, and refined the lowest, which it also tried at 24 other places. Another learned potential climbed from 32 copies of the lowest tops. DFT tried 4 of the lowest paths, and a lower one may exist. Moves between sites and conformers are taken to be faster than the step. One calculator jumped between all these structures, which is the likely cause of any warning on its trajectory's energy.", "known_errors": ["Against 15 barriers of small molecules on Ru, Rh, Ir and NiAl, derived from measurements (three are those of functionals that match molecular beams, one of them RPBE), the mean absolute error was 0.41 eV (46% of the mean size) in rev-vdW-DF2, 0.50 (55%) in r²SCAN+rVV10, 0.35 (39%) in optB88-vdW and 0.16 (18%) in RPBE. On average rev-vdW-DF2 put the 7 from the gas 0.56 eV (77%) too low, the 5 splittings on the surface 0.29 eV (31%) too low and the 3 recombinations 0.28 eV (22%) too high. In rev-vdW-DF2, 29 differences between them of over 0.2 eV (0.87 on average) were 58% off, and 86% had the right sign. So rev-vdW-DF2 missed our pass mark (0.2 eV and 25%, with differences under 50% off and 85% right in sign). RPBE met it. Trends between faces are barely tested. No measured case had a halogen, a precursor or a large ligand, or was on Mo or a silicide.", "A random 162 steps were searched again on PET-MAD alone, about three times as hard and from another seed. In rev-vdW-DF2 its top was over 0.1 eV lower (about 14% of a typical barrier) in 24, and that much higher in 11. Only 10 of the lower ones were converged saddles that lead to the products, and those were at most 0.5 eV lower.", "As a test of the program alone, VASP made r²SCAN+rVV10 single points on the same structures for 1099 steps of smaller fragments without spin. Its barriers differed from our DFT code's by a mean 0.004 eV (0.6% of their mean size), and by at most 0.03."], "outcome": "The top is a saddle that was converged on DFT's forces, with a negative curvature along its mode. DFT relaxations from its two sides gave the structures before and after it. Those could stop at 0.05 eV/Å, so either may be a shelf and no true minimum.", "top_above_the_reactants_eV": {"rev-vdW-DF2": 1.04, "r²SCAN+rVV10": 0.98, "optB88-vdW": 1.11, "RPBE": 1.07, "range": "0.13 eV, 12% of their mean size (0.13 eV without RPBE)"}, "reaction_energy_eV": {"rev-vdW-DF2": -0.11, "r²SCAN+rVV10": -0.26, "optB88-vdW": -0.1, "RPBE": -0.12, "range": "0.16 eV, 108% of their mean size (0.16 eV without RPBE)", "signs": "agree"}, "rates": {"about": "By transition-state theory, at kT/h over the highest in free energy of the top and the two sides, with no tunnelling, diffusion or count of equivalent paths. Where two fragments meet, a constant is per site, and is to be multiplied by both coverages. The adsorbate's atoms vibrate harmonically on a rigid slab, with imaginary modes and those under 50 cm⁻¹ raised to that, which understates the entropy of what is loosely bound.", "°C": [200, 300, 400], "forward": {"rev-vdW-DF2_zero_point_change_to_the_top_eV": -0.16, "rev-vdW-DF2_prefactor_over_the_top_at_300_°C_per_s": "1.3e+13", "log10_rate_constant_per_s": {"rev-vdW-DF2": [3.7, 5.4, 6.6], "r²SCAN+rVV10": [4.4, 6.0, 7.1], "optB88-vdW": [3.0, 4.8, 6.1], "RPBE": [3.4, 5.2, 6.4], "range": [1.4, 1.2, 1.0], "range_without_RPBE": [1.4, 1.2, 1.0]}}, "backward": {"rev-vdW-DF2_zero_point_change_to_the_top_eV": -0.04, "rev-vdW-DF2_prefactor_over_the_top_at_300_°C_per_s": "1.5e+13", "log10_rate_constant_per_s": {"rev-vdW-DF2": [1.2, 3.4, 4.9], "r²SCAN+rVV10": [0.3, 2.6, 4.3], "optB88-vdW": [0.6, 2.9, 4.5], "RPBE": [0.9, 3.1, 4.6], "range": [0.9, 0.8, 0.6], "range_without_RPBE": [0.9, 0.8, 0.6]}}}, "in_rev-vdW-DF2": {"apart": {"CH3NC(CH2)N*": "N to 3 Al; N to 1 Al and 1 Cu", "CH3NC(CH)N*": "C to 1 Al and 1 Cu; C to 1 Al; N to 3 Al; N to 1 Al", "H*": "H to 1 Al and 1 Cu"}, "along_the_path": {"before": {"eV_against_the_top_on_the_structures_mesh": -1.0, "parting_C1–H2_Å": 1.1, "bonded": "C to 1 Al (×2); N to 3 Al; N to 1 Al"}, "top": {"eV_against_the_top_on_the_structures_mesh": 0.0, "parting_C1–H2_Å": 1.74, "bonded": "C to 1 Al and 1 Cu; H to 1 Cu; C to 1 Al; N to 3 Al; N to 1 Al"}, "after": {"eV_against_the_top_on_the_structures_mesh": -0.83, "parting_C1–H2_Å": 2.97, "bonded": "C to 1 Al and 1 Cu; H to 1 Al and 1 Cu; C to 1 Al; N to 3 Al; N to 1 Al"}}, "at_the_top": {"bonds_to_the_slab_Å": {"C1–Al(s)": [2.02], "C1–Cu(s)": [2.2], "H2–Cu(s)": [1.53], "C4–Al(s)": [2.46], "N5–Al(s)": [1.9, 1.93, 2.04], "N6–Al(s)": [1.97]}, "own_bonds_Å": {"C1–C4": 1.45, "C4–N5": 1.42, "C4–N6": 1.33, "N6–C7": 1.45}, "bader_charge_e": -2.82, "bader_charges_e": {"C1": -0.73, "C4": 0.82, "N5": -1.94, "N6": -1.35, "C7": 0.35}, "work_function_eV": {"clean": 4.6, "with_it": 4.11}, "d_band_centre_of_the_bonded_atoms_when_clean_eV": -3.3, "largest_move_of_a_slab_atom_Å": 0.57, "wavenumbers_cm-1": "1003i 81 112 165 243 256 277 293 346 455 504 620 664 711 864 926 1036 1084 1124 1149 1216 1377 1434 1434 1460 1747 2918 2971 3024 3027", "structure_Å": "C1 0.00 0.00 1.25; H2 1.36 -1.09 1.25; H3 0.27 0.06 2.31; C4 -1.19 -0.77 0.95; N5 -1.87 -0.57 -0.28; N6 -1.76 -1.78 1.60; C7 -1.26 -2.28 2.86; H8 -1.52 -1.60 3.69; H9 -1.71 -3.26 3.06; H10 -0.16 -2.40 2.84; Cu(s) 1.27 -0.96 -0.27; Al(s) 0.01 1.58 -0.02; Al(s) -2.92 -2.29 0.08; Al(s) -0.85 -0.93 -1.87; Al(s) -3.10 0.86 -0.50"}}, "run_times": ["a search for a fragment's poses with the learned potential PET-MAD (82 atoms): 636 s on 16 vCPUs (AMD EPYC).", "a search for a step's saddles with the learned potential PET-MAD (82 atoms): 439 s on 16 vCPUs (Intel Xeon).", "rev-vdW-DF2 search for a saddle and its ends in our DFT code, with the learned potential PET-MAD choosing the steps, 2 runs (82 atoms): 412 to 532 s each on 16 vCPUs (AMD EPYC).", "rev-vdW-DF2 relaxation of a slab in our DFT code (72 atoms): 53 s on 16 vCPUs (Intel Xeon).", "rev-vdW-DF2 single point on a slab in our DFT code, with a search for lower electronic states, 3 runs (72 to 82 atoms): 18 to 276 s each on 16 vCPUs (AMD EPYC, Intel Xeon).", "r²SCAN+rVV10 single point on a slab in our DFT code, with a search for lower electronic states, 2 runs (72 to 82 atoms): 144 to 152 s each on 16 vCPUs (AMD EPYC, Intel Xeon).", "optB88-vdW single point on a slab in our DFT code, with a search for lower electronic states, 2 runs (72 to 82 atoms): 28 to 38 s each on 16 vCPUs (AMD EPYC).", "RPBE single point on a slab in our DFT code, with a search for lower electronic states, 2 runs (72 to 82 atoms): 21 to 103 s each on 16 vCPUs (AMD EPYC, Intel Xeon).", "searches for saddles and their ends with a learned potential, and not DFT (82 atoms): 27 s on one shared H100.", "rev-vdW-DF2 force constants of an adsorbate by finite differences in our DFT code, 2 runs (82 atoms): 368 to 464 s each on 16 vCPUs (AMD EPYC)."]}